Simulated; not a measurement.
{"formula": "Li4PbNiO6", "space_group": "C2", "property": "electric field gradients and quadrupole couplings", "method": {"name": "r²SCAN+U (U = 2.4 eV on Ni)", "program": "our DFT code", "known_error": "In our tests on 74 crystals, none a known magnet or with a U, 83 quadrupole couplings lay typically 10% from the measured ones, but small ones can be far off, and in four salts with nearly degenerate d orbitals Fe's Mössbauer splittings were mostly 1.6 to 3 times too large."}, "notes": ["The gradients are for atoms at rest. Vzz is the tensor's principal value of largest size. A coupling is the size of eQVzz/h, for the isotope's tabulated quadrupole moment Q (Stone, IAEA, INDC(NDS)-0833, 2021). A site's number counts its element's sites in the structure's order.", "Spin–orbit coupling is left out, which can move the gradients at and beside Pb. In our tests it moved some heavy elements' by next to nothing, and Bi's in Bi₂Se₃ by over half.", "The gradient at Ni is less sure than the known error says. In our repeats of gradients over 0.3 × 10²¹ V/m² that passed our other checks, our DFT code's and VASP's sizes differed by over a quarter at 17 of 48 sites of Ni and 12 of 44 of Ir, against 4% of all others.", "We haven't compared a gradient at Pb with measurement, so the known error doesn't cover it.", "The remaining notes are on the crystal's structure and ground state.", "In a compound of low-spin Fe, Co or Ni without moments, the gap in r²SCAN+U can be too wide as well as too narrow."], "caution": "Some of these results are doubtful; see the notes after them.", "values": {"sites": {"Li1": {"Vzz_1e21_V_per_m2": -0.172, "asymmetry": 0.82, "Vzz_axis": "towards a neighbouring O", "isotope": "7Li", "quadrupole_coupling_size_MHz": 0.166, "highest_NQR_line_MHz": 0.092}, "Li2": {"Vzz_1e21_V_per_m2": -0.166, "asymmetry": 0.09, "Vzz_axis": "towards a neighbouring O", "isotope": "7Li", "quadrupole_coupling_size_MHz": 0.16, "highest_NQR_line_MHz": 0.08}, "Li3": {"Vzz_1e21_V_per_m2": 0.163, "asymmetry": 0.9, "Vzz_axis": "towards a neighbouring O", "isotope": "7Li", "quadrupole_coupling_size_MHz": 0.158, "highest_NQR_line_MHz": 0.089}, "Li4": {"Vzz_1e21_V_per_m2": 0.027, "asymmetry": 0.14, "Vzz_axis": "at 45° to its shortest bond (to O)", "isotope": "7Li", "quadrupole_coupling_size_MHz": 0.026, "highest_NQR_line_MHz": 0.013}, "Pb": {"Vzz_1e21_V_per_m2": 14.2, "asymmetry": 0.02}, "Ni": {"Vzz_1e21_V_per_m2": -0.37, "asymmetry": 0.61, "isotope": "61Ni", "quadrupole_coupling_size_MHz": 1.44, "highest_NQR_line_MHz": 0.765}, "O1": {"Vzz_1e21_V_per_m2": -10.3, "asymmetry": 0.91, "isotope": "17O", "quadrupole_coupling_size_MHz": 6.35, "highest_NQR_line_MHz": 1.7}, "O2": {"Vzz_1e21_V_per_m2": -9.86, "asymmetry": 0.92, "isotope": "17O", "quadrupole_coupling_size_MHz": 6.1, "highest_NQR_line_MHz": 1.64}, "O3": {"Vzz_1e21_V_per_m2": -9.96, "asymmetry": 0.83, "isotope": "17O", "quadrupole_coupling_size_MHz": 6.16, "highest_NQR_line_MHz": 1.68}}}, "structure": {"cell": {"a": 5.163, "b": 9.159, "c": 5.076, "beta": 107.96}, "sites": [["Li", "2a", 0, 0, 0], ["Li", "2a", 0, 0.2773, 0], ["Li", "2a", 0, 0.6135, 0], ["Li", "2b", 0, 0.4675, 0.5], ["Pb", "2b", 0, 0.8016, 0.5], ["Ni", "2b", 0, 0.1314, 0.5], ["O", "4c", 0.2162, 0.276, 0.7323], ["O", "4c", 0.2292, 0.1318, 0.274], ["O", "4c", 0.2185, 0.9855, 0.7326]], "relaxed_in": "r²SCAN+U (U = 2.4 eV on Ni)", "starting_structure": "a calculated one from the Open Quantum Materials Database"}, "ground_state": {"method": "r²SCAN+U", "program": "our DFT code", "energy_above_hull_meV_per_atom": 26, "magnetic_order": "none"}, "notes_on_the_results": {"notes": ["Where the asymmetry is near 1, Vzz's sign and axis say little."]}, "run_times": {"this_property": ["Our DFT code, r²SCAN+U single point with electric field gradients (12 atoms, 320 k-points): 32 s on 4 vCPUs (Intel Xeon)."]}}